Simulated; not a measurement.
{"formula": "SrO2", "space_group": "C2/c", "property": "infrared spectrum", "method": {"name": "r²SCAN, from the harmonic vibrations at Γ and the Born charges", "program": "dft", "known_error": "In our tests of r²SCAN on 200 measured infrared and Raman lines of 41 crystals, half of the frequencies were within 1.6% and nine in ten within 7%, soft ones worst, but no intensity was compared with a measurement."}, "notes": ["By symmetry, the optical modes are 4Ag + 5Bg, seen in Raman spectra alone; and 3Au + 3Bu, seen in infrared spectra alone.", "Only a few kinds of bond are examined in naming a mode's motion, so it may also stretch others.", "The lines are at their harmonic, transverse frequencies. Stability away from Γ wasn't calculated. Intensities are areas, averaged over directions and for a mole of the formula as it's written. A relative one has the largest as 100, and is null where symmetry forbids the line. Brackets give the direction of the field that is absorbed. Only the main shares of the kinetic energy are given.", "The remaining notes are on the crystal's structure and ground state.", "The gap in r²SCAN is typically 20 to 30% too narrow, by our tests."], "caution": "Some of these results are doubtful; see the notes after them.", "values": {"infrared_active_lines": 6, "strongest_line_cm-1": 225, "its_intensity_km_per_mol": 207, "total_intensity_km_per_mol": 772, "highest_polar_longitudinal_frequency_cm-1": 414, "lines": [{"frequency_cm-1": 107, "symmetry": "Ag", "relative_intensity": null, "raman_active": true, "kinetic_energy": "Sr 93%"}, {"frequency_cm-1": 109, "symmetry": "Bg", "relative_intensity": null, "raman_active": true, "kinetic_energy": "Sr 86%"}, {"frequency_cm-1": 191, "symmetry": "Bg", "relative_intensity": null, "raman_active": true, "kinetic_energy": "Sr 65%, O 35%"}, {"frequency_cm-1": 206, "symmetry": "Bu (⊥ b)", "relative_intensity": 77, "raman_active": false, "kinetic_energy": "O 81%, Sr 19%", "motion": "shifts O₂ groups"}, {"frequency_cm-1": 225, "symmetry": "Au (∥ b)", "relative_intensity": 100, "raman_active": false, "kinetic_energy": "O 76%, Sr 24%", "motion": "shifts O₂ groups"}, {"frequency_cm-1": 233, "symmetry": "Bu (⊥ b)", "relative_intensity": 90, "raman_active": false, "kinetic_energy": "O 80%, Sr 20%", "motion": "shifts O₂ groups"}, {"frequency_cm-1": 246, "symmetry": "Bg", "relative_intensity": null, "raman_active": true, "kinetic_energy": "O 53%, Sr 47%"}, {"frequency_cm-1": 257, "symmetry": "Au (∥ b)", "relative_intensity": 2, "raman_active": false, "kinetic_energy": "O 100%", "motion": "shifts O₂ groups"}, {"frequency_cm-1": 268, "symmetry": "Ag", "relative_intensity": null, "raman_active": true, "kinetic_energy": "O 93%", "motion": "turns O₂ groups"}, {"frequency_cm-1": 271, "symmetry": "Bu (⊥ b)", "relative_intensity": 83, "raman_active": false, "kinetic_energy": "O 86%", "motion": "shifts O₂ groups"}, {"frequency_cm-1": 313, "symmetry": "Bg", "relative_intensity": null, "raman_active": true, "kinetic_energy": "O 98%", "motion": "turns O₂ groups"}, {"frequency_cm-1": 321, "symmetry": "Ag", "relative_intensity": null, "raman_active": true, "kinetic_energy": "O 100%", "motion": "turns O₂ groups"}, {"frequency_cm-1": 334, "symmetry": "Au (∥ b)", "relative_intensity": 22, "raman_active": false, "kinetic_energy": "O 97%", "motion": "shifts O₂ groups"}, {"frequency_cm-1": 870, "symmetry": "Bg", "relative_intensity": null, "raman_active": true, "kinetic_energy": "O 100%", "motion": "stretches O–O"}, {"frequency_cm-1": 887, "symmetry": "Ag", "relative_intensity": null, "raman_active": true, "kinetic_energy": "O 100%", "motion": "stretches O–O"}]}, "structure": {"cell": {"a": 7.241, "b": 3.811, "c": 7.443, "beta": 118.89}, "sites": [["Sr", "4e", 0, 0.1621, 0.25], ["O", "8f", 0.2347, 0.1639, 0.082]], "relaxed_in": "r²SCAN", "starting_structure": "a calculated one from the Open Quantum Materials Database"}, "ground_state": {"method": "r²SCAN", "program": "dft", "energy_above_hull_meV_per_atom": 6, "magnetic_order": "none"}, "notes_on_the_results": {"notes": ["The second strongest line, at 233 cm⁻¹, is 90% as strong as the strongest, so a small error could make them change places.", "The Born charges, as means over directions and each element's atoms, are 2.48 for Sr and −1.24 for O.", "The remaining notes are on the crystal's structure and ground state.", "The crystal lies 6 meV per atom above another structure of this formula, one from OQMD in space group C2/c too but with its atoms arranged differently."]}, "run_times": {"this_property": ["r²SCAN DFPT Γ-point phonons, permittivity and Born charges with their ground state (6 atoms, 108 k-points, further k-points of its own for the field's response): 11 s on 16 vCPUs (AMD EPYC)."]}}